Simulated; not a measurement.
{"formula": "Li3P", "space_group": "P6_3/mmc", "property": "orbital make-up of the electronic states", "method": {"name": "r²SCAN, with Löwdin's projections of the states", "program": "our DFT code", "known_error": "In our tests on 61 crystals, our DFT code and VASP agreed within 0.05 eV on a centre and 1 point on a share nine times in ten, but another choice of orbitals often changes a share by 10 to 60% of itself, and typically moves a centre by 0.1 eV, or by 0.3 for an early metal's d and 0.7 for a metal's p."}, "notes": ["Our DFT code projects the states on free atoms' orbitals, made orthogonal by Löwdin's method, and our own script averages over energy, so counts and shares are approximate.", "A shell's centre is the mean energy of the middle 80% of its filled states, over all its element's atoms, and its marks are the means around their 10% and 90% points. Its count includes its share of the bonds, so a formally empty shell has one too.", "Energies are from the valence-band top, and states are counted down to −17 eV. A shell may have gaps between its marks, so its centre is a mean and needn't be a level. Weight in a distant band can pull a mark far out, and the centre too.", "The shares of the highest filled and the lowest empty state are means over any states that are degenerate with them. Those within 0.3 eV can differ, since a flatter band nearby can outweigh that state."], "caution": "Some of these results are doubtful; see the notes after them.", "structure": {"cell": {"a": 4.229, "c": 7.557}, "sites": [["Li", "2b", 0, 0, 0.25], ["Li", "4f", "1/3", "2/3", 0.5843], ["P", "2c", "1/3", "2/3", 0.25]], "relaxed_in": "r²SCAN", "starting_structure": "a measured one from the Crystallography Open Database"}, "values": {"filled_shells": {"P 3p": {"electrons_per_atom": 4.9, "centre_eV": -1.62, "lower_mark_eV": -2.8, "upper_mark_eV": -0.7}}, "shares_within_0.3_eV_of_the_valence_band_top_percent": {"P 3p": 96, "the rest": 4}, "shares_within_0.3_eV_of_the_conduction_band_bottom_percent": {"P 3p": 3, "the rest": 97}, "shares_of_the_highest_filled_state_percent": {"P 3p": 97, "the rest": 3}, "shares_of_the_lowest_empty_state_percent": {"the rest": 100}}, "ground_state": {"method": "r²SCAN", "program": "our DFT code", "energy_above_hull_meV_per_atom": 0, "magnetic_order": "none"}, "notes_on_the_results": {"notes": ["The rest of the states lies in shells that aren't named, such as most elements' outer s, or in no orbital, as between the atoms. At the conduction-band bottom it is so large that the named shells are a poor description. Most metals' empty p shells aren't projected on, so their neighbours' counts and shares take in part of that weight.", "The remaining notes are on the crystal's structure and ground state.", "Learned potentials relaxed some other structures of this formula and put them higher, and DFT didn't calculate them, so one may still be lower.", "At its size, the gap in r²SCAN is typically 20 to 40% too narrow, by our tests, and can be under half the real one."]}, "run_times": {"this_property": ["Our DFT code, r²SCAN single point with density of states (8 atoms, 196 k-points, 1,800-point k-mesh for the density of states): 6 s on 4 vCPUs (AMD EPYC)."]}}